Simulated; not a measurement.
{"subject": "Diffusion of one C adatom on bare AlN(10-10)", "series": ["Adatoms on bare AlN(10-10), in which the adatom changes", "C adatoms on bare faces of compounds and semiconductors, in which the substrate changes"], "substrate": "The cell has Al₄₈N₄₈ and one adatom, in 10.56 × 9.95 Å at 118°, and is 24.4 Å high. The slab was cut from the bulk crystal, with 4 bilayers and a bare, relaxed back. The lowest 2 are held. Its lattice constants are r²SCAN+rVV10's. The clean slab was relaxed in each semilocal method, also from one random shake, which found nothing lower by over 0.02 eV.", "method": {"r²SCAN+rVV10": "Plane-wave PAW in the DFT code, with a cutoff of 510 eV (the middle of a smooth one), 2 × 2 k-points centred on Γ, Gaussian smearing of 0.01 eV extrapolated to zero, and a dipole correction. Spin is collinear, with a free moment. Each site and saddle is converged to 0.03 eV/Å on DFT's own forces, and each saddle's DFT curvature along its path is negative or nearly zero, unless a doubt says otherwise. Forces had an SCF tolerance of 1e-6 eV an atom, which is looser than the default. Each energy had the default, and the program's search for lower electronic states.", "rev-vdW-DF2": "Converged in the same way in the same cell, with a cutoff of 510 eV. Its points began at r²SCAN+rVV10's, and it had no search of its own for other sites or paths.", "PBEsol": "Converged in the same way in the same cell, with a cutoff of 510 eV. Its points began at r²SCAN+rVV10's, and it had no search of its own for other sites or paths.", "HSE06+D3(BJ)": "Single points on r²SCAN+rVV10's structures, at 510 eV, with the search for lower electronic states. D3 has its published weights, under which its coefficients can jump along a path, so the barriers are HSE06's without it. Only each route's highest saddle was repeated.", "search": "The learned potential PET-MAD-S v1.6.0 and then PET-OMat-S v1.0.0, corrected to this case's 49 r²SCAN+rVV10 points, proposed the structures. From 14 unlike places it found 5 sites and traced 13 paths between sites. Exchange with the surface's atoms isn't covered. Every energy here is DFT's, but which sites a saddle joins, and the stability of each point in other directions, rest on that corrected potential. Routes that stop at a minimum beneath the surface weren't sought.", "left_out": "The energies have no zero-point or thermal part, and no spin–orbit coupling. The cell is neutral, and the surface has no defects but those named."}, "known_errors": ["Against 87 measured barriers on flat faces, mostly of metals, r²SCAN+rVV10's median error is 26% (0.08 eV), more often too high than too low, which misses our mark of 20%. Between cases that share an adatom or a substrate and differ by over 0.1 eV, it has the right order in 169 of 186 pairs, with a mean error of 47% of the mean difference. The measurements have errors too, and those of different laboratories sometimes differ severalfold. Only 9 of them aren't on metals (Ge(001), Si(001), TiO2(110), graphene), and there the median error is 31% (0.09 eV), or 26% in PBEsol.", "Against 26 measured adsorption energies of metal atoms, nearly all on metals, r²SCAN+rVV10's median error is 26% (0.53 eV; always guessing the measured median gives 15%), and it binds too strongly in 21. That misses our mark of 10%.", "A harder search from other starts, begun on another potential, was made for 19 random cases of this sort (4 slower ones, on the less symmetric faces above all, had not ended, and may do worse). It changed 1 of 18 barriers by over 0.03 eV (+0.12 eV), and 3 more had a value in only one of the searches. Rearranged structures are only met by chance, and it met one over 0.1 eV below the usual search's lowest in 4 of those cases. In one its lowest site was 0.1 eV (3%) lower.", "Thicker or wider slabs of this sort weren't tried with an adatom."], "meanings": "An adsorption energy is from the clean slab and the free atom, and is negative where the atom binds. A barrier for hopping is the highest saddle on the lowest route that was found from the adatom's lowest site to a copy of it, less that site's energy. A structure counts as rearranged, and not as a site, if an atom of the slab has left its place, or if the adatom lies over 2 Å below where it would touch the slab from above (by covalent radii).", "doubts": ["Some of these results are doubtful; see the notes after them."], "energies_eV": {"barrier for hopping, in the easiest direction": {"r²SCAN+rVV10": 2.279, "rev-vdW-DF2": 2.04, "PBEsol": 1.942, "HSE06": 2.303}, "barrier for hopping, in any other direction": {"r²SCAN+rVV10": 2.707, "rev-vdW-DF2": 2.476, "PBEsol": 2.382, "HSE06": 2.742}, "adsorption energy": {"r²SCAN+rVV10": -4.431, "rev-vdW-DF2": -4.513, "PBEsol": -4.874, "HSE06+D3(BJ)": -4.43}}, "agreement_between_methods": ["The barrier for hopping spans 0.361 eV among these 4 methods, or 17% of their mean size.", "The adsorption energy spans 0.444 eV among these 4 methods, or 10% of their mean size.", "They agree on the sign of each energy that more than one of them gives."], "rates_per_second": {"about": "At 25, 100, 250 and 400 °C, for crossing one copy of that saddle from the site that its barrier counts from, by transition-state theory with no tunnelling or recrossing. Every method takes r²SCAN+rVV10's prefactors, which treat the adatom alone, on a held slab, as a quantum harmonic oscillator. The prefactors haven't been checked against measurements, and an error of 0.1 eV in a barrier changes a rate 49-fold at 25 °C and 5.6-fold at 400 °C.", "hopping, in the easiest direction": {"prefactor": "4.4e13, 3.4e13, 2.6e13, 2.3e13 (from vibrations of 9.9, 13.3 and 36.6 THz at the site, and 12.7 and 20.4 THz across the saddle)", "r²SCAN+rVV10": "1.3e-25, 5.6e-18, 2.9e-9, 2.0e-4", "rev-vdW-DF2": "1.5e-21, 9.5e-15, 5.7e-7, 1.2e-2", "PBEsol": "6.6e-20, 2.0e-13, 5.0e-6, 6.6e-2", "HSE06": "5.2e-26, 2.7e-18, 1.7e-9, 1.3e-4", "fastest_over_slowest": "1.3e6, 7.5e4, 3.0e3, 5.0e2"}, "hopping, in any other direction": {"prefactor": "3.5e13, 2.7e13, 2.2e13, 2.0e13 (from vibrations of 9.9, 13.3 and 36.6 THz at the site, and 12.4 and 23.7 THz across the saddle)", "r²SCAN+rVV10": "6.0e-33, 7.5e-24, 1.8e-13, 1.1e-7", "rev-vdW-DF2": "4.9e-29, 9.9e-21, 3.1e-11, 5.7e-6", "PBEsol": "1.9e-27, 1.8e-19, 2.5e-10, 2.9e-5", "HSE06": "1.5e-33, 2.5e-24, 8.4e-14, 5.8e-8", "fastest_over_slowest": "1.2e6, 7.3e4, 2.9e3, 5.0e2"}}, "routes_in_r²SCAN+rVV10": {"barrier for hopping, in the easiest direction": "The route runs along [1-210]. On the corrected potential the route has 8 moves, of 0.6, 1.9, 0.3, 2.0, 2.0, 0.3, 1.9 and 0.6 Å, and advances by (2.7, 1.5) Å.", "barrier for hopping, in any other direction": "The route runs across [1-210]. On the corrected potential the route has 5 moves, of 2.0, 2.0, 0.3, 1.9 and 0.6 Å, and advances by (-0.4, -5.8) Å."}, "sites_and_saddles_in_r²SCAN+rVV10": {"lowest site": {"nearest_neighbours_A": "1 N at 1.26, 1 Al at 2.00", "height_over_the_clean_slab's_outermost_atom_A": 0.84, "most_displaced_atom_of_the_slab": "Al, by 1.03 Å, with its neighbours 1 N at 1.86, 1 N at 1.88, 1 N at 1.95, 1 C at 2.00, 1 Al at 2.55, 1 Al at 2.57 Å", "adatom's_Bader_charge_e": 0.17, "adatom's_Hirshfeld_moment_muB": 0.5, "highest_filled_and_lowest_empty_level_at_the_sampled_k_points_from_the_vacuum_eV": {"r²SCAN+rVV10": [-4.1, -3.03], "HSE06+D3(BJ)": [-4.27, -2.79]}, "atoms_around_the_adatom_A": "C 0.00 0.00 0.00; N -0.70 0.75 -0.72; Al 0.59 -1.75 -0.78; Al 0.41 2.05 -1.62; N 1.92 -0.82 -1.73; Al -2.39 0.50 -1.63; N -0.90 -2.32 -1.73; Al 2.83 0.59 -1.02; N 2.03 2.16 -0.85; N -3.41 -0.77 -0.84; Al -2.58 -2.32 -1.04; N 0.64 1.43 -3.43; Al 1.54 -0.24 -3.48; N 1.52 -3.46 -0.89; N -2.05 -0.01 -3.45; Al -1.16 -1.69 -3.50; N -0.57 3.66 -1.67; Al 2.87 -2.45 -1.72"}, "saddle of the hop in the easiest direction": {"energy_over_the_lowest_site_eV": 2.279, "nearest_neighbours_A": "1 N at 1.73, 1 Al at 1.93, 1 N at 2.06, 1 Al at 2.14", "height_over_the_clean_slab's_outermost_atom_A": 0.69, "most_displaced_atom_of_the_slab": "Al, by 0.24 Å", "adatom's_Bader_charge_e": -0.75, "adatom's_Hirshfeld_moment_muB": 0.0, "highest_filled_and_lowest_empty_level_at_the_sampled_k_points_from_the_vacuum_eV": {"r²SCAN+rVV10": [-4.99, -3.16], "HSE06+D3(BJ)": [-5.49, -2.75]}, "adatom's_rough_share_of_the_motion_along_the_path": 0.81, "atoms_around_the_adatom_A": "C 0.00 0.00 0.00; N -0.71 0.29 -1.56; Al 0.36 1.76 -0.68; N 1.63 -1.06 -0.69; Al 0.04 -1.48 -1.54; Al -2.39 0.16 -0.74; N -0.99 -2.73 -0.76; N 1.99 1.82 -1.56; Al 2.85 0.16 -1.47; N -0.58 3.27 -0.68; Al -1.03 0.89 -3.36; N -3.26 1.71 -0.70; Al 2.53 -2.65 -0.85; N 0.40 -1.89 -3.36; N -3.49 -1.15 -1.49; Al -2.19 3.00 -1.44; Al -2.64 -2.85 -1.48"}, "saddle of the hop in another direction": {"energy_over_the_lowest_site_eV": 2.707, "nearest_neighbours_A": "1 Al at 1.83, 1 N at 1.97, 1 N at 1.99, 1 Al at 2.03", "height_over_the_clean_slab's_outermost_atom_A": 0.92, "most_displaced_atom_of_the_slab": "Al, by 0.41 Å", "adatom's_Bader_charge_e": -0.81, "adatom's_Hirshfeld_moment_muB": 0.0, "highest_filled_and_lowest_empty_level_at_the_sampled_k_points_from_the_vacuum_eV": {"r²SCAN+rVV10": [-5.41, -2.85], "HSE06+D3(BJ)": [-5.93, -2.59]}, "adatom's_rough_share_of_the_motion_along_the_path": 0.71, "atoms_around_the_adatom_A": "C 0.00 0.00 0.00; Al -1.03 -1.08 -1.06; N 0.68 -0.58 -1.76; N -1.61 0.70 -0.93; Al 1.58 0.90 -0.89; N 0.83 2.51 -1.00; Al -0.75 2.13 -1.74; Al 1.61 -2.25 -1.67; N -2.17 -2.19 -1.84; Al 0.36 -0.02 -3.58; N 0.41 -3.45 -0.96; N 3.33 0.84 -1.66; Al -3.41 0.62 -1.62; N -0.52 1.64 -3.58; N 3.25 -2.13 -0.90"}}, "clean_surface": {"band_edges_on_a_Γ_centred_2x2_mesh_from_the_vacuum_eV": {"r²SCAN+rVV10": [-5.83, -2.68], "HSE06+D3(BJ)": [-6.3, -2.43]}, "the_same_at_the_k_points_of_the_adatom's_runs,_which_can_miss_the_edges": {"r²SCAN+rVV10": [-5.83, -2.68], "HSE06+D3(BJ)": [-6.3, -2.43]}}, "free_atom": {"moment_muB": {"r²SCAN+rVV10": 2.0, "rev-vdW-DF2": 2.0, "PBEsol": 2.0, "HSE06+D3(BJ)": 2.0}}, "notes_on_the_results": {"doubts": ["For the lowest site, the program warned in rev-vdW-DF2 of cancelled moments."]}, "run_times": ["r²SCAN+rVV10 relaxation of a clean slab (96 atoms): 56 s on 16 vCPUs (AMD EPYC).", "search for sites and paths on the learned potential PET-MAD-S v1.6.0 (97 atoms): 1,110 s on 8 vCPUs (AMD EPYC).", "r²SCAN+rVV10 single points that steer the search in the DFT code, 12 runs (97 atoms): 97 to 456 s each on 16 vCPUs (AMD EPYC, AMD EPYC 9755, Intel Xeon).", "search for sites and paths on the learned potential PET-OMat-S v1.0.0, corrected to the DFT points so far, 5 runs (97 atoms): 307 to 679 s each on 8 vCPUs (AMD EPYC).", "r²SCAN+rVV10 points that settle a minimum, and its search for lower states, in the DFT code, 2 runs (97 atoms): 334 to 416 s each on 16 vCPUs (Intel Xeon 6975P-C).", "r²SCAN+rVV10 points that settle a saddle, and its search for lower states, in the DFT code, 3 runs (97 atoms): 266 to 462 s each on 16 vCPUs (AMD EPYC, Intel Xeon).", "r²SCAN+rVV10 single point of a clean slab, with the search for lower states, in the DFT code (96 atoms): 42 s on 16 vCPUs (AMD EPYC).", "r²SCAN+rVV10 states of a free atom in the DFT code (1 atoms): 70 s on 8 vCPUs (Intel Xeon).", "r²SCAN+rVV10 single point of a clean slab, for its band edges, in the DFT code (96 atoms): 10 s on one H200.", "r²SCAN+rVV10 single points for the adatom's vibrations in the DFT code, 3 runs (97 atoms): 73 to 508 s each on 16 vCPUs (AMD EPYC, Intel Xeon).", "rev-vdW-DF2 relaxation of a clean slab, 2 runs (96 atoms): 24 to 69 s each on 16 vCPUs (AMD EPYC).", "rev-vdW-DF2 single point of a clean slab, with the search for lower states, in the DFT code (96 atoms): 47 s on 16 vCPUs (AMD EPYC).", "rev-vdW-DF2 states of a free atom in the DFT code (1 atoms): 228 s on 8 vCPUs (AMD EPYC 9755).", "rev-vdW-DF2 points that settle a minimum, and its search for lower states, in the DFT code (97 atoms): 230 s on 16 vCPUs (Intel Xeon).", "rev-vdW-DF2 points that settle a saddle, and its search for lower states, in the DFT code, 2 runs (97 atoms): 147 to 210 s each on 16 vCPUs (Intel Xeon).", "PBEsol relaxation of a clean slab, 2 runs (96 atoms): 17 to 50 s each on 16 vCPUs (AMD EPYC).", "PBEsol single point of a clean slab, with the search for lower states, in the DFT code (96 atoms): 44 s on 16 vCPUs (AMD EPYC).", "PBEsol states of a free atom in the DFT code (1 atoms): 78 s on 8 vCPUs (Intel Xeon).", "PBEsol points that settle a minimum, and its search for lower states, in the DFT code (97 atoms): 446 s on 16 vCPUs (Intel Xeon).", "PBEsol points that settle a saddle, and its search for lower states, in the DFT code, 2 runs (97 atoms): 168 to 211 s each on 16 vCPUs (Intel Xeon).", "HSE06+D3(BJ) single point of a clean slab, with the search for lower states, in the DFT code (96 atoms): 28 s on one H100.", "HSE06+D3(BJ) states of a free atom in the DFT code (1 atoms): 157 s on 8 vCPUs (AMD EPYC 9755).", "HSE06+D3(BJ) single point of a clean slab, for its band edges, in the DFT code (96 atoms): 8 s on one H100.", "HSE06+D3(BJ) single points, with the search for lower states, in the DFT code (97 atoms): 1,138 s on 32 vCPUs (Intel Xeon)."]}